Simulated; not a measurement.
{"material": "amorphous La₀.₆Al₀.₄O₁.₅ on Ge", "family": "amorphous insulators on silicon, germanium and other cubic channels", "design": {"channel": "Ge", "host": "La", "guest": "Al", "share": 0.4, "nitrogen": 0}, "what": "one periodic stack of amorphous La₀.₆Al₀.₄O₁.₅ and Ge(001), with two interfaces", "formula": "Al20La30Ge88O91", "method": "A stack is periodic, with two abrupt interfaces on Ge(001), and has no native oxide, interlayer, hydrogen or fixed charge. The insulator has just enough extra anions to take the electrons of the faces' cut bonds. The insulator was melted and quenched between the faces by the learned potential PET-MAD, with every mass set to 25 u, under restraints that keep the channel whole, its back bonds free of anions, the anions apart and the film unpolarised. Then r²SCAN relaxed it for up to about eight steps at one k-point, with the channel's inner planes held, and lined up the two sides by the potentials at their atoms. The insulator's edges are medians over 6 cells of the glass alone, which PET-MAD quenched and r²SCAN relaxed. They are from PBE0 with 1/ε∞ of exact exchange, in one snapshot of PET-MAD's zero-point and 300 K vibrations. The channel's edges are HSE06's at r²SCAN's lattice, with the valence edge raised as spin–orbit coupling raises r²SCAN's. The code is our DFT code, but for the channel's lattice and spin–orbit shift and the glass's ε∞, which are VASP's.", "check_against_measurements": {"summary": "This method failed its check, against internal photoemission from one group on 12 channels and photoemission from seven groups on silicon. Between channels, a change in the insulator's conduction edge over the channel's valence edge was 0.68 eV off (root mean square), where 0.5 was allowed and predicting no change gives 0.70. A change of insulator was 0.69 eV off for electrons, against 0.64, and 0.87 for holes, against 0.92. Without silica, both were about twice as far off as predicting no change. Against internal photoemission, the conduction edges of insulators other than silica lay 0.5 eV too low on silicon, on average, and 0.5 eV too high on germanium. Barriers for holes were 0.7 eV too high on average, and Al₂O₃'s and HfO₂'s on silicon 0.9 to 2.3 eV too high. Nine of the alloy channels weren't compared, SiGe among them. The channel's gap, which the barrier for electrons subtracts, is unchecked, as are the density, the permittivity and the bonds.", "properties": {}}, "caveats": ["The potential feels no long-range field, and it sets where the ions near the interface end up, and so the interface's dipole. Melting eight pairs again in r²SCAN moved their mean barriers by up to 0.7 eV, and the standard errors leave that out.", "A stack has a gap if r²SCAN gives it over 0.3 eV at its one k-point. The others are averaged in, and the mean is unsound if they are the majority.", "By our own rule, a cell is partly crystallised if its cations' strongest Bragg peak is over half a perfect crystal's. Glassy ones have 0.15 to 0.4 of it, and some lie between.", "The hybrid's gaps of these glasses can miss those of real films by about 2 eV either way. Silica's is 9.9 eV against a measured 8.9 (Afanas'ev and Stesmans, 2000)."], "against_photoemission": "This very pair wasn't compared. In the check's Hf₂La₂O₇ on Ge, the insulator's conduction edge over the channel's valence edge is 0.71 eV above one group's measured value, and the barrier for holes is 0.65 eV below what follows from that group's gap of the insulator. This design may miss by another amount.", "this_stack": {"electron_barrier_ev": 3.303, "hole_barrier_ev": 2.047, "r2scan_gap_at_one_k_point_ev": 0.497}, "mean_of_all_stacks": {"electron_barrier_ev": 3.033, "hole_barrier_ev": 2.317, "percent_with_a_gap": 90.0}, "partly_crystallised": false, "strongest_bragg_peak_of_the_cations": 0.237, "mean_atom_of_the_channel_faces": {"bonds_to_insulator_anions": 1.938, "bonds_to_insulator_cations": 0.062, "bonds_along_the_face": 0.0, "share_with_under_four_bonds": 0.062}, "largest_force_left_ev_angstrom": 0.35, "quench_ps": 13.8, "structure_from_learned_potential": {"lattice_angstrom": [[11.361, 0.0, 0.0], [0.0, 11.361, 0.0], [0.0, 0.0, 33.465]], "sites_fractional": [["Ge", 0.0293, 0.0092, 0.4238], ["Ge", 0.2459, 0.2146, 0.4258], ["Ge", 0.9854, 0.4832, 0.4305], ["Ge", 0.282, 0.7538, 0.4127], ["Ge", 0.4821, 0.9662, 0.4269], ["Ge", 0.7728, 0.2718, 0.4327], ["Ge", 0.5324, 0.5219, 0.4195], ["Ge", 0.7349, 0.7303, 0.425], ["Ge", 0.1307, 0.3707, 0.3883], ["Ge", 0.3815, 0.1117, 0.382], ["Ge", 0.1315, 0.8727, 0.3789], ["Ge", 0.3978, 0.6236, 0.3741], ["Ge", 0.638, 0.3694, 0.3833], ["Ge", 0.88, 0.1294, 0.3874], ["Ge", 0.6267, 0.8698, 0.383], ["Ge", 0.8796, 0.6207, 0.3844], ["Ge", 0.003, 0.2526, 0.3422], ["Ge", 0.2523, 0.0004, 0.3379], ["Ge", 0.9991, 0.7476, 0.3404], ["Ge", 0.2508, 0.497, 0.3414], ["Ge", 0.503, 0.2488, 0.3417], ["Ge", 0.753, 0.0033, 0.3429], ["Ge", 0.5108, 0.7578, 0.3357], ["Ge", 0.7538, 0.5001, 0.3402], ["Ge", 0.125, 0.125, 0.297], ["Ge", 0.375, 0.375, 0.297], ["Ge", 0.125, 0.625, 0.297], ["Ge", 0.375, 0.875, 0.297], ["Ge", 0.625, 0.125, 0.297], ["Ge", 0.875, 0.375, 0.297], ["Ge", 0.625, 0.625, 0.297], ["Ge", 0.875, 0.875, 0.297], ["Ge", 0.0, 0.0, 0.2546], ["Ge", 0.25, 0.25, 0.2546], ["Ge", 0.0, 0.5, 0.2546], ["Ge", 0.25, 0.75, 0.2546], ["Ge", 0.5, 0.0, 0.2546], ["Ge", 0.75, 0.25, 0.2546], ["Ge", 0.5, 0.5, 0.2546], ["Ge", 0.75, 0.75, 0.2546], ["Ge", 0.125, 0.375, 0.2122], ["Ge", 0.375, 0.125, 0.2122], ["Ge", 0.125, 0.875, 0.2122], ["Ge", 0.375, 0.625, 0.2122], ["Ge", 0.625, 0.375, 0.2122], ["Ge", 0.875, 0.125, 0.2122], ["Ge", 0.625, 0.875, 0.2122], ["Ge", 0.875, 0.625, 0.2122], ["Ge", 0.0, 0.25, 0.1697], ["Ge", 0.25, 0.0, 0.1697], ["Ge", 0.0, 0.75, 0.1697], ["Ge", 0.25, 0.5, 0.1697], ["Ge", 0.5, 0.25, 0.1697], ["Ge", 0.75, 0.0, 0.1697], ["Ge", 0.5, 0.75, 0.1697], ["Ge", 0.75, 0.5, 0.1697], ["Ge", 0.125, 0.125, 0.1273], ["Ge", 0.375, 0.375, 0.1273], ["Ge", 0.125, 0.625, 0.1273], ["Ge", 0.375, 0.875, 0.1273], ["Ge", 0.625, 0.125, 0.1273], ["Ge", 0.875, 0.375, 0.1273], ["Ge", 0.625, 0.625, 0.1273], ["Ge", 0.875, 0.875, 0.1273], ["Ge", 0.9971, 0.0047, 0.081], ["Ge", 0.2465, 0.2531, 0.0832], ["Ge", 0.9958, 0.503, 0.0871], ["Ge", 0.2478, 0.7545, 0.0835], ["Ge", 0.4967, 0.0053, 0.0839], ["Ge", 0.7497, 0.2488, 0.084], ["Ge", 0.4941, 0.5054, 0.0828], ["Ge", 0.7439, 0.7578, 0.0848], ["Ge", 0.1127, 0.379, 0.044], ["Ge", 0.375, 0.1329, 0.04], ["Ge", 0.1232, 0.875, 0.0382], ["Ge", 0.3719, 0.6357, 0.0386], ["Ge", 0.6191, 0.3735, 0.0436], ["Ge", 0.8651, 0.1258, 0.0365], ["Ge", 0.6351, 0.8951, 0.0411], ["Ge", 0.8709, 0.6289, 0.0468], ["Ge", 0.964, 0.2911, 0.9975], ["Ge", 0.2601, 0.9979, 0.9973], ["Ge", 0.0094, 0.7204, 0.0], ["Ge", 0.2252, 0.5141, 0.0027], ["Ge", 0.5221, 0.2375, 0.9963], ["Ge", 0.74, 0.0135, 0.9866], ["Ge", 0.4919, 0.7858, 0.9988], ["Ge", 0.7464, 0.5019, 0.0058], ["O", 0.9649, 0.4617, 0.8479], ["Al", 0.3741, 0.3816, 0.4897], ["O", 0.7681, 0.5132, 0.8842], ["La", 0.6606, 0.442, 0.522], ["O", 0.4024, 0.9418, 0.6486], ["O", 0.0548, 0.0111, 0.6321], ["Al", 0.4671, 0.5918, 0.5912], ["La", 0.7657, 0.0048, 0.499], ["O", 0.3536, 0.8627, 0.8882], ["O", 0.5575, 0.0105, 0.8177], ["O", 0.1477, 0.0161, 0.8403], ["O", 0.4943, 0.7315, 0.6111], ["O", 0.2231, 0.1354, 0.6733], ["O", 0.1451, 0.2388, 0.5879], ["O", 0.9818, 0.4656, 0.7158], ["O", 0.5217, 0.025, 0.9113], ["Al", 0.1868, 0.5804, 0.486], ["O", 0.8937, 0.1816, 0.861], ["Al", 0.2504, 0.4509, 0.7818], ["La", 0.3841, 0.5047, 0.6903], ["O", 0.2991, 0.4315, 0.9684], ["Al", 0.6037, 0.5899, 0.7835], ["La", 0.9506, 0.7449, 0.5089], ["O", 0.5467, 0.0134, 0.471], ["La", 0.2414, 0.6907, 0.8679], ["O", 0.1917, 0.851, 0.7204], ["O", 0.2446, 0.4501, 0.5047], ["O", 0.6683, 0.571, 0.9683], ["O", 0.7449, 0.372, 0.6609], ["O", 0.4635, 0.3442, 0.5305], ["O", 0.366, 0.3509, 0.774], ["O", 0.2445, 0.8011, 0.6049], ["O", 0.3571, 0.7089, 0.6816], ["O", 0.0179, 0.2821, 0.9489], ["O", 0.0315, 0.9714, 0.7699], ["Al", 0.9274, 0.5694, 0.5859], ["O", 0.0623, 0.6419, 0.5771], ["Al", 0.2108, 0.6893, 0.5687], ["La", 0.2067, 0.9275, 0.4995], ["La", 0.3365, 0.3997, 0.9022], ["O", 0.4098, 0.2138, 0.8747], ["La", 0.0784, 0.0024, 0.7001], ["O", 0.0789, 0.8837, 0.5454], ["Al", 0.8169, 0.3468, 0.6161], ["O", 0.2004, 0.7072, 0.5156], ["La", 0.3844, 0.8368, 0.7393], ["O", 0.7163, 0.2261, 0.4786], ["O", 0.944, 0.4233, 0.5985], ["La", 0.3731, 0.0359, 0.8456], ["Al", 0.3735, 0.7915, 0.6376], ["O", 0.632, 0.132, 0.9848], ["O", 0.7153, 0.3309, 0.5767], ["O", 0.6267, 0.0776, 0.6494], ["O", 0.5398, 0.4977, 0.8201], ["O", 0.3792, 0.8992, 0.9786], ["La", 0.0772, 0.2967, 0.6573], ["O", 0.8797, 0.38, 0.4518], ["O", 0.8989, 0.2146, 0.618], ["Al", 0.9207, 0.808, 0.9091], ["Al", 0.6779, 0.7861, 0.7281], ["O", 0.4759, 0.4656, 0.4638], ["Al", 0.1682, 0.9317, 0.7955], ["O", 0.0592, 0.2207, 0.7251], ["O", 0.2292, 0.4146, 0.6504], ["O", 0.2852, 0.0183, 0.7737], ["Al", 0.8444, 0.737, 0.6666], ["O", 0.3635, 0.8622, 0.4432], ["O", 0.0322, 0.5541, 0.4754], ["La", 0.0153, 0.1603, 0.8096], ["La", 0.7853, 0.0454, 0.6051], ["O", 0.9347, 0.961, 0.9073], ["La", 0.0701, 0.1191, 0.9065], ["Al", 0.0084, 0.3506, 0.7493], ["La", 0.3002, 0.3786, 0.5849], ["O", 0.2067, 0.0558, 0.9537], ["O", 0.923, 0.7413, 0.9573], ["O", 0.5556, 0.4952, 0.743], ["Al", 0.892, 0.8993, 0.7765], ["O", 0.3346, 0.246, 0.4678], ["O", 0.3206, 0.5854, 0.5754], ["La", 0.8749, 0.6475, 0.8346], ["O", 0.3183, 0.0284, 0.5398], ["Al", 0.4444, 0.9014, 0.9275], ["La", 0.9842, 0.2566, 0.5504], ["La", 0.5596, 0.2764, 0.6384], ["La", 0.769, 0.4569, 0.7241], ["La", 0.336, 0.1818, 0.7285], ["O", 0.6635, 0.2072, 0.8821], ["O", 0.246, 0.5511, 0.7427], ["O", 0.6427, 0.6124, 0.4433], ["O", 0.5383, 0.7878, 0.9475], ["La", 0.0104, 0.8386, 0.6072], ["O", 0.8512, 0.6435, 0.6239], ["O", 0.1088, 0.6068, 0.9798], ["O", 0.7785, 0.9004, 0.7404], ["O", 0.1375, 0.2673, 0.8603], ["O", 0.9892, 0.7765, 0.6796], ["O", 0.7802, 0.7986, 0.469], ["La", 0.9687, 0.5051, 0.9216], ["O", 0.5853, 0.7351, 0.7678], ["O", 0.8281, 0.0028, 0.8093], ["Al", 0.5302, 0.1813, 0.9062], ["O", 0.7532, 0.5503, 0.7882], ["O", 0.8637, 0.4136, 0.9835], ["La", 0.6112, 0.6261, 0.9057], ["O", 0.4081, 0.1992, 0.5963], ["O", 0.8343, 0.8544, 0.5521], ["O", 0.5803, 0.5859, 0.5559], ["O", 0.2313, 0.7919, 0.803], ["O", 0.2255, 0.6355, 0.4395], ["O", 0.6185, 0.2773, 0.7839], ["O", 0.7824, 0.7813, 0.8835], ["O", 0.1145, 0.3718, 0.7871], ["O", 0.2382, 0.5068, 0.8299], ["La", 0.4853, 0.1326, 0.5307], ["O", 0.0213, 0.7111, 0.884], ["La", 0.6542, 0.0763, 0.7683], ["Al", 0.5137, 0.3889, 0.7821], ["O", 0.1444, 0.1045, 0.4467], ["O", 0.4903, 0.277, 0.9467], ["La", 0.7633, 0.3479, 0.8399], ["O", 0.8763, 0.3102, 0.7736], ["O", 0.795, 0.8588, 0.637], ["O", 0.574, 0.8471, 0.6963], ["O", 0.7594, 0.6724, 0.7042], ["O", 0.8894, 0.1007, 0.5419], ["O", 0.8338, 0.5946, 0.5443], ["La", 0.6964, 0.7414, 0.5834], ["Al", 0.1134, 0.4162, 0.8468], ["O", 0.4557, 0.3057, 0.6931], ["O", 0.1471, 0.4869, 0.8968], ["O", 0.4879, 0.0448, 0.7218], ["Al", 0.5333, 0.9813, 0.6749], ["O", 0.646, 0.0262, 0.5531], ["O", 0.9458, 0.7548, 0.7808], ["La", 0.2589, 0.0541, 0.6084], ["La", 0.0855, 0.6801, 0.7329], ["La", 0.7536, 0.0194, 0.8745], ["O", 0.9941, 0.9326, 0.4676], ["O", 0.4097, 0.5869, 0.896], ["O", 0.4703, 0.468, 0.6229]]}, "structure_after_r2scan": {"lattice_angstrom": [[11.361, 0.0, 0.0], [0.0, 11.361, 0.0], [0.0, 0.0, 33.465]], "sites_fractional": [["Ge", 0.022, 0.0079, 0.4235], ["Ge", 0.241, 0.212, 0.4249], ["Ge", 0.9843, 0.4827, 0.4254], ["Ge", 0.2853, 0.7551, 0.4136], ["Ge", 0.4792, 0.97, 0.4279], ["Ge", 0.7782, 0.2662, 0.4301], ["Ge", 0.526, 0.5201, 0.4199], ["Ge", 0.7292, 0.7273, 0.4229], ["Ge", 0.1328, 0.3704, 0.3872], ["Ge", 0.378, 0.1115, 0.3819], ["Ge", 0.1289, 0.8692, 0.3808], ["Ge", 0.3949, 0.6244, 0.3737], ["Ge", 0.6318, 0.3688, 0.3841], ["Ge", 0.8813, 0.1259, 0.3847], ["Ge", 0.6215, 0.8702, 0.3831], ["Ge", 0.8757, 0.6215, 0.3826], ["Ge", 0.0041, 0.2538, 0.341], ["Ge", 0.2498, 0.9966, 0.3382], ["Ge", 0.999, 0.7473, 0.3396], ["Ge", 0.2503, 0.4978, 0.3402], ["Ge", 0.5007, 0.2467, 0.341], ["Ge", 0.7498, 0.0007, 0.3417], ["Ge", 0.5097, 0.7568, 0.3349], ["Ge", 0.7514, 0.4968, 0.3398], ["Ge", 0.125, 0.125, 0.297], ["Ge", 0.375, 0.375, 0.297], ["Ge", 0.125, 0.625, 0.297], ["Ge", 0.375, 0.875, 0.297], ["Ge", 0.625, 0.125, 0.297], ["Ge", 0.875, 0.375, 0.297], ["Ge", 0.625, 0.625, 0.297], ["Ge", 0.875, 0.875, 0.297], ["Ge", 0.0, 0.0, 0.2546], ["Ge", 0.25, 0.25, 0.2546], ["Ge", 0.0, 0.5, 0.2546], ["Ge", 0.25, 0.75, 0.2546], ["Ge", 0.5, 0.0, 0.2546], ["Ge", 0.75, 0.25, 0.2546], ["Ge", 0.5, 0.5, 0.2546], ["Ge", 0.75, 0.75, 0.2546], ["Ge", 0.125, 0.375, 0.2122], ["Ge", 0.375, 0.125, 0.2122], ["Ge", 0.125, 0.875, 0.2122], ["Ge", 0.375, 0.625, 0.2122], ["Ge", 0.625, 0.375, 0.2122], ["Ge", 0.875, 0.125, 0.2122], ["Ge", 0.625, 0.875, 0.2122], ["Ge", 0.875, 0.625, 0.2122], ["Ge", 0.0, 0.25, 0.1697], ["Ge", 0.25, 0.0, 0.1697], ["Ge", 0.0, 0.75, 0.1697], ["Ge", 0.25, 0.5, 0.1697], ["Ge", 0.5, 0.25, 0.1697], ["Ge", 0.75, 0.0, 0.1697], ["Ge", 0.5, 0.75, 0.1697], ["Ge", 0.75, 0.5, 0.1697], ["Ge", 0.125, 0.125, 0.1273], ["Ge", 0.375, 0.375, 0.1273], ["Ge", 0.125, 0.625, 0.1273], ["Ge", 0.375, 0.875, 0.1273], ["Ge", 0.625, 0.125, 0.1273], ["Ge", 0.875, 0.375, 0.1273], ["Ge", 0.625, 0.625, 0.1273], ["Ge", 0.875, 0.875, 0.1273], ["Ge", 0.0007, 0.9991, 0.0831], ["Ge", 0.247, 0.2529, 0.0837], ["Ge", 0.9954, 0.5025, 0.0877], ["Ge", 0.2464, 0.7539, 0.0837], ["Ge", 0.4947, 0.0085, 0.0838], ["Ge", 0.7445, 0.2504, 0.0843], ["Ge", 0.4932, 0.5043, 0.0832], ["Ge", 0.7476, 0.754, 0.086], ["Ge", 0.1163, 0.3826, 0.0445], ["Ge", 0.3689, 0.1306, 0.0384], ["Ge", 0.1195, 0.8714, 0.0385], ["Ge", 0.3664, 0.6302, 0.0388], ["Ge", 0.615, 0.3722, 0.0423], ["Ge", 0.8869, 0.1394, 0.0403], ["Ge", 0.619, 0.8729, 0.0426], ["Ge", 0.8696, 0.6249, 0.047], ["Ge", 0.9699, 0.3007, 0.9975], ["Ge", 0.2477, 0.9972, 0.9976], ["Ge", 0.0043, 0.7177, 0.0007], ["Ge", 0.2213, 0.5145, 0.0005], ["Ge", 0.5161, 0.2346, 0.9953], ["Ge", 0.7269, 0.0312, 0.0107], ["Ge", 0.4738, 0.7813, 0.9983], ["Ge", 0.743, 0.5021, 0.0065], ["O", 0.9411, 0.4656, 0.8478], ["Al", 0.3677, 0.3777, 0.4897], ["O", 0.7443, 0.5095, 0.8846], ["La", 0.6415, 0.4509, 0.5245], ["O", 0.3677, 0.9454, 0.6478], ["O", 0.0015, 0.0138, 0.6338], ["Al", 0.4379, 0.5955, 0.5908], ["La", 0.7562, 0.9945, 0.5029], ["O", 0.3322, 0.8614, 0.8917], ["O", 0.5138, 0.0033, 0.8165], ["O", 0.1049, 0.004, 0.8418], ["O", 0.4581, 0.7328, 0.6134], ["O", 0.1877, 0.1289, 0.6711], ["O", 0.1059, 0.2436, 0.5855], ["O", 0.9511, 0.4635, 0.7156], ["O", 0.5115, 0.022, 0.9135], ["Al", 0.1825, 0.5793, 0.4854], ["O", 0.8737, 0.1731, 0.8625], ["Al", 0.2245, 0.4527, 0.7825], ["La", 0.3491, 0.5097, 0.6884], ["O", 0.2907, 0.4265, 0.9671], ["Al", 0.5733, 0.587, 0.7844], ["La", 0.9345, 0.7238, 0.5073], ["O", 0.5426, 0.0175, 0.4721], ["La", 0.2212, 0.6939, 0.869], ["O", 0.1517, 0.8493, 0.7307], ["O", 0.2397, 0.4496, 0.5043], ["O", 0.6652, 0.5722, 0.9696], ["O", 0.6955, 0.3861, 0.6617], ["O", 0.4532, 0.3369, 0.531], ["O", 0.3363, 0.3486, 0.7752], ["O", 0.2094, 0.8004, 0.6072], ["O", 0.3168, 0.7169, 0.6842], ["O", 0.0105, 0.276, 0.949], ["O", 0.9934, 0.9768, 0.7703], ["Al", 0.8969, 0.568, 0.5855], ["O", 0.0303, 0.6439, 0.5758], ["Al", 0.1797, 0.6933, 0.5691], ["La", 0.1872, 0.9245, 0.4981], ["La", 0.3123, 0.3968, 0.8983], ["O", 0.378, 0.2038, 0.8768], ["La", 0.0469, 0.9993, 0.7004], ["O", 0.0705, 0.892, 0.5473], ["Al", 0.784, 0.3563, 0.6212], ["O", 0.1704, 0.7053, 0.5154], ["La", 0.3535, 0.8352, 0.7434], ["O", 0.7414, 0.2133, 0.4774], ["O", 0.915, 0.4295, 0.6061], ["La", 0.3331, 0.0262, 0.8446], ["Al", 0.3372, 0.7947, 0.6393], ["O", 0.6355, 0.1276, 0.986], ["O", 0.7041, 0.3277, 0.5767], ["O", 0.5898, 0.0829, 0.6537], ["O", 0.513, 0.4896, 0.8206], ["O", 0.3697, 0.8993, 0.9803], ["La", 0.0483, 0.297, 0.657], ["O", 0.88, 0.38, 0.4457], ["O", 0.8613, 0.2245, 0.6293], ["Al", 0.894, 0.8062, 0.9122], ["Al", 0.6455, 0.7842, 0.7276], ["O", 0.4737, 0.4614, 0.4647], ["Al", 0.1325, 0.9278, 0.7937], ["O", 0.0407, 0.2224, 0.7271], ["O", 0.1989, 0.4206, 0.648], ["O", 0.2402, 0.0318, 0.7758], ["Al", 0.8084, 0.735, 0.6639], ["O", 0.3611, 0.8673, 0.4436], ["O", 0.0321, 0.5545, 0.4696], ["La", 0.9927, 0.1612, 0.8085], ["La", 0.7591, 0.0556, 0.6138], ["O", 0.8974, 0.9607, 0.9164], ["La", 0.0445, 0.1116, 0.9054], ["Al", 0.9826, 0.3512, 0.7497], ["La", 0.2681, 0.3793, 0.5824], ["O", 0.1895, 0.0493, 0.9542], ["O", 0.909, 0.7394, 0.9605], ["O", 0.5248, 0.4947, 0.7434], ["Al", 0.8588, 0.8975, 0.776], ["O", 0.3268, 0.2441, 0.4671], ["O", 0.2918, 0.5898, 0.5741], ["La", 0.8494, 0.6503, 0.8346], ["O", 0.3023, 0.0219, 0.5388], ["Al", 0.4304, 0.9008, 0.9282], ["La", 0.9326, 0.2674, 0.5522], ["La", 0.5197, 0.2784, 0.6397], ["La", 0.7366, 0.4532, 0.7254], ["La", 0.293, 0.1843, 0.7288], ["O", 0.6352, 0.2067, 0.878], ["O", 0.2165, 0.5523, 0.7433], ["O", 0.6362, 0.6124, 0.4423], ["O", 0.5242, 0.7854, 0.9482], ["La", 0.9728, 0.8413, 0.6045], ["O", 0.8121, 0.6533, 0.6182], ["O", 0.1051, 0.6092, 0.9795], ["O", 0.7476, 0.8976, 0.7395], ["O", 0.1137, 0.2646, 0.8595], ["O", 0.9553, 0.7709, 0.6767], ["O", 0.7744, 0.7958, 0.4667], ["La", 0.9441, 0.5097, 0.92], ["O", 0.5557, 0.7319, 0.7683], ["O", 0.7882, 0.991, 0.8105], ["Al", 0.5064, 0.1755, 0.9037], ["O", 0.7239, 0.5501, 0.7897], ["O", 0.8606, 0.4123, 0.9849], ["La", 0.5906, 0.6203, 0.906], ["O", 0.3725, 0.1964, 0.5955], ["O", 0.82, 0.8344, 0.5489], ["O", 0.5566, 0.5984, 0.557], ["O", 0.2262, 0.8079, 0.8088], ["O", 0.2454, 0.6347, 0.4426], ["O", 0.594, 0.2767, 0.7812], ["O", 0.758, 0.7756, 0.8864], ["O", 0.0863, 0.378, 0.7879], ["O", 0.2169, 0.5045, 0.8314], ["La", 0.4685, 0.1228, 0.5353], ["O", 0.9948, 0.7122, 0.8861], ["La", 0.6164, 0.0706, 0.7684], ["Al", 0.4851, 0.3849, 0.7811], ["O", 0.1368, 0.1048, 0.4446], ["O", 0.4855, 0.2698, 0.9462], ["La", 0.7364, 0.3479, 0.8382], ["O", 0.8515, 0.3093, 0.7743], ["O", 0.7566, 0.8622, 0.6378], ["O", 0.5384, 0.8508, 0.6983], ["O", 0.7267, 0.6715, 0.7027], ["O", 0.858, 0.0971, 0.5508], ["O", 0.8267, 0.5585, 0.5382], ["La", 0.6507, 0.7735, 0.5822], ["Al", 0.0879, 0.4146, 0.8464], ["O", 0.413, 0.3098, 0.6927], ["O", 0.1223, 0.4806, 0.8974], ["O", 0.4438, 0.0439, 0.7235], ["Al", 0.4931, 0.9838, 0.6767], ["O", 0.6248, 0.9933, 0.558], ["O", 0.9209, 0.7552, 0.7805], ["La", 0.2183, 0.0525, 0.6056], ["La", 0.0468, 0.6692, 0.7283], ["La", 0.7301, 0.0195, 0.8749], ["O", 0.9776, 0.9407, 0.468], ["O", 0.3886, 0.5861, 0.8963], ["O", 0.4384, 0.4687, 0.621]]}, "definitions": "The barrier for holes is the channel's valence edge less the insulator's, and that for electrons is the insulator's conduction edge less the channel's. By our own rule, the glass's valence edge passes over one filled level for every 20 anions, which in oxides usually puts it 0.2 to 0.7 eV under the highest, and with nitrogen can put it further. Its conduction edge passes over up to as many empty levels that are spread over fewer than ten atoms.", "run_times": ["r²SCAN and HSE06 on the channel's crystal in our DFT code (8 atoms): 44 s on 16 vCPUs (Intel Xeon).", "melt, quench and vibrations of the glass with PET-MAD, 6 runs (100 atoms): 806 to 864 s each on 4 vCPUs (Intel Xeon).", "r²SCAN relaxation of the glass in our DFT code, 6 runs (100 atoms): 93 to 363 s each on 16 vCPUs (AMD EPYC, Intel Xeon).", "levels of the glass in our DFT code, once with HSE06 and twice with dielectric-dependent PBE0, 6 runs (100 atoms): 216 to 385 s each on 16 vCPUs (AMD EPYC).", "melt and quench of the insulator on the channel with PET-MAD, 10 runs (229 atoms): 502 to 1,513 s each on 16 vCPUs (AMD EPYC, Intel Xeon).", "r²SCAN relaxation of the stack in our DFT code, 10 runs (229 atoms): 319 to 1,309 s each on 16 vCPUs (AMD EPYC, Intel Xeon)."]}